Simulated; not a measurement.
{"formula": "Ni4ZnAl3", "space_group": "P4/mmm", "property": "orbital make-up of the electronic states", "method": {"name": "r²SCAN, with Löwdin's projections of the states", "program": "our DFT code", "known_error": "In our tests on 61 crystals, our DFT code and VASP agreed within 0.05 eV on a centre and 1 point on a share nine times in ten, but another choice of orbitals often changes a share by 10 to 60% of itself, and typically moves a centre by 0.1 eV, or by 0.3 for an early metal's d and 0.7 for a metal's p."}, "notes": ["Our DFT code projects the states on free atoms' orbitals, made orthogonal by Löwdin's method, and our own script averages over energy, so counts and shares are approximate.", "A shell's centre is the mean energy of the middle 80% of its filled states, over all its element's atoms, and its marks are the means around their 10% and 90% points. Its count includes its share of the bonds, so a formally empty shell has one too.", "In our tests against measurement (in arXiv:1505.05245 and arXiv:2007.11150), r²SCAN put the d states of Zn and Cd 1.6 to 3.2 eV too high.", "Energies are from the Fermi level, and states are counted down to −12 eV, or −17 for Zn 3d and Al 3p. A shell may have gaps between its marks, so its centre is a mean and needn't be a level. Weight in a distant band can pull a mark far out, and the centre too.", "Densities of states are of both spins, and are converged to about 5%, except beside narrow peaks and in dips. Those at the Fermi level are averaged over about 0.1 eV, so beside a steep edge they take in its tail.", "The rest of the states lies in shells that aren't named, such as most elements' outer s, or in no orbital, as between the atoms. Most metals' empty p shells aren't projected on, so their neighbours' counts and shares take in part of that weight."], "structure": {"cell": {"a": 2.86, "c": 11.436}, "sites": [["Ni", "2g", 0, 0, 0.1273], ["Ni", "2g", 0, 0, 0.3745], ["Zn", "1c", 0.5, 0.5, 0], ["Al", "1d", 0.5, 0.5, 0.5], ["Al", "2h", 0.5, 0.5, 0.2488]], "relaxed_in": "r²SCAN", "starting_structure": "a calculated one from the Alexandria database"}, "values": {"filled_shells": {"Ni 3d": {"electrons_per_atom": 9.0, "centre_eV": -2.27, "lower_mark_eV": -4.0, "upper_mark_eV": -1.1}, "Zn 3d": {"electrons_per_atom": 10.0, "centre_eV": -7.52, "lower_mark_eV": -7.9, "upper_mark_eV": -6.8}, "Al 3p": {"electrons_per_atom": 2.5, "centre_eV": -4.57, "lower_mark_eV": -8.5, "upper_mark_eV": -1.3}}, "states_at_the_fermi_level_per_eV_per_atom": 0.44, "mean_states_per_eV_per_atom_in_ranges_from_the_fermi_level": {"−1.5 to 0 eV": 0.62, "−0.3 to 0 eV": 0.52, "0 to 0.3 eV": 0.4, "0 to 1.5 eV": 0.28}, "shares_at_the_fermi_level_percent": {"Ni 3d": 59, "Al 3p": 21, "the rest": 19}, "states_at_the_fermi_level_per_eV_per_atom_of_its_element": {"Ni 3d": 0.52, "Zn 3d": 0.011, "Al 3p": 0.25}}, "ground_state": {"method": "r²SCAN", "program": "our DFT code", "energy_above_hull_meV_per_atom": 1, "magnetic_order": "none"}, "notes_on_the_results": {"notes": ["Within 1.5 eV of the Fermi level the density of states, per eV and atom and averaged over about 0.1 eV, is highest (1.97) at the lower end of that range. Within 1.5 eV of the Fermi level it is lowest (0.19) at the upper end of that range."]}, "run_times": {"this_property": ["Our DFT code, r²SCAN single point with density of states (8 atoms, 432 k-points, 3,174-point k-mesh for the density of states): 36 s on 4 vCPUs (AMD EPYC)."]}}